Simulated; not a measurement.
{"formula": "Cs2Sn2O3", "space_group": "Pnma", "property": "lattice thermal conductivity", "of": {"temperature_K": 300}, "method": {"name": "the phonons' Boltzmann equation with three-phonon, four-phonon and isotope scattering, and wave-like tunnelling between branches, on forces from r²SCAN+rVV10", "program": "The DFT code, phono3py 4.13 and FourPhonon 1.3, with our own scripts for the force constants", "known_error": "In our test of r²SCAN near 300 K on 7 crystals with such strongly damped phonons, it was typically a factor of 1.4 from the measured value, and mostly too low."}, "notes": ["The conductivity is a mean over directions, for the perfect lattice as it is at 0 K, whether or not that survives to this temperature.", "The force constants were fitted to the forces in 50 randomly displaced supercells, with Born charges found by perturbation theory with r²SCAN.", "The strongest bonds set the cubic forces' share, which says little of a loosely held atom.", "The carriers' medians are weighted by the heat that each mode carries, and that of the free path needn't be the product of the other two. These medians follow whichever modes still carry the heat, so more scattering can raise them.", "The carriers' speed along a direction is only its part that way, and the figures that name no direction are of the mean.", "Branches are counted from the lowest at each wavevector.", "The phonons' mesh has 189 wavevectors, and a listed mode's share of the heat is that of all its equivalent wavevectors together. The modes nearest Γ also stand for the longer waves that the mesh misses, so their shares, and those of the lowest frequencies, depend on the mesh.", "Tunnelling between branches is in the conductivity, and is left out of the shares of the heat and of the medians.", "An element's sites are numbered in the order in which the structure lists them.", "Wavevectors q are in the reciprocal axes of the conventional cell.", "The values leave out spin–orbit coupling.", "The remaining notes are on the crystal's structure and ground state.", "The gap in r²SCAN+rVV10 is typically 20 to 30% too narrow, by our tests."], "caution": "Some of these results are doubtful; see the notes after them.", "values": {"conductivity_W_per_m_K": 1.1, "conductivity_by_axis_W_per_m_K": {"a": 0.36, "b": 2.0, "c": 0.99}, "isotopically_pure_conductivity_W_per_m_K": 1.1, "conductivity_in_100_nm_grains_W_per_m_K": 0.9, "conductivity_by_axis_within_one_100_nm_grain_W_per_m_K": {"a": 0.3, "b": 1.6, "c": 0.78}, "frequency_below_which_heat_is_carried_in_100_nm_grains_cm-1": {"50%": 31, "90%": 232}, "percent_of_heat_by_the_lowest_three_branches_in_100_nm_grains": 44, "lattice_thermal_diffusivity_mm2_per_s": 0.8, "isochoric_heat_capacity_MJ_per_m3_K": 1.39, "heat_carriers": {"median_free_path_nm": 20, "median_speed_km_per_s": 1.5, "median_lifetime_ps": 14, "percent_of_heat_capacity_that_carries_half_the_heat": 1.2}, "heat_carriers_along_the_best_direction": {"median_speed_km_per_s": 1.6, "median_lifetime_ps": 12, "percent_of_heat_capacity_that_carries_half_the_heat": 0.89}, "heat_carriers_along_the_worst_direction": {"median_speed_km_per_s": 0.79, "median_lifetime_ps": 14, "percent_of_heat_capacity_that_carries_half_the_heat": 0.34}, "frequency_below_which_heat_is_carried_cm-1": {"50%": 28, "90%": 203}, "percent_of_heat_by_frequency_cm-1": {"0 to 50": 76, "50 to 100": 8, "100 to 150": 3, "150 to 200": 2, "200 to 250": 3, "250 to 300": 1, "300 to 350": 0, "350 to 400": 1, "400 to 450": 1, "over 450": 5}, "percent_of_heat_by_branch": {"1": 19, "2": 20, "3": 12, "4": 12, "5": 6, "6": 3, "7 to 84": 28}, "modes_that_carry_the_most_heat": [{"branch": 4, "at": "q = (0, 1/9, 1/7)", "equivalent_wavevectors": 4, "frequency_cm-1": 28, "speed_km_per_s": 3.1, "lifetime_ps": 20, "percent_of_heat": 3.2}, {"branch": 2, "at": "q = (1/3, 0, 1/7)", "equivalent_wavevectors": 4, "frequency_cm-1": 13, "speed_km_per_s": 1.9, "lifetime_ps": 36, "percent_of_heat": 2.9}, {"branch": 3, "at": "q = (1/3, 1/9, 0)", "equivalent_wavevectors": 4, "frequency_cm-1": 23, "speed_km_per_s": 2.7, "lifetime_ps": 17, "percent_of_heat": 2.8}, {"branch": 5, "at": "q = (1/3, 1/9, 1/7)", "equivalent_wavevectors": 8, "frequency_cm-1": 31, "speed_km_per_s": 2.2, "lifetime_ps": 15, "percent_of_heat": 2.7}, {"branch": 4, "at": "q = (1/3, 1/9, 1/7)", "equivalent_wavevectors": 8, "frequency_cm-1": 28, "speed_km_per_s": 2.4, "lifetime_ps": 16, "percent_of_heat": 2.5}, {"branch": 2, "at": "q = (1/3, 1/9, 0)", "equivalent_wavevectors": 4, "frequency_cm-1": 16, "speed_km_per_s": 1.7, "lifetime_ps": 38, "percent_of_heat": 2.5}, {"branch": 2, "at": "q = (0, 1/9, 0)", "equivalent_wavevectors": 2, "frequency_cm-1": 13, "speed_km_per_s": 2.1, "lifetime_ps": 51, "percent_of_heat": 2.4}, {"branch": 4, "at": "q = (1/3, 1/9, 0)", "equivalent_wavevectors": 4, "frequency_cm-1": 25, "speed_km_per_s": 2.9, "lifetime_ps": 18, "percent_of_heat": 2.0}], "heat_capacity_weighted_anharmonic_linewidth_percent_of_frequency": 4.0, "cubic_forces_at_classical_thermal_displacements_percent_of_harmonic": 21, "four_phonon_percent_of_heat_carrying_phonons_scattering": 9, "tunnelling_percent_of_conductivity": 13}, "structure": {"cell": {"a": 13.623, "b": 6.087, "c": 8.839}, "sites": [["Cs", "4c", 0.0934, 0.25, 0.1662], ["Cs", "4c", 0.3701, 0.25, 0.9693], ["Sn", "4c", 0.1318, 0.25, 0.7221], ["Sn", "4c", 0.303, 0.25, 0.4226], ["O", "4c", 0.1587, 0.25, 0.4944], ["O", "8d", 0.2264, 0.5026, 0.7691]], "relaxed_in": "r²SCAN+rVV10", "starting_structure": "a measured one from the Crystallography Open Database"}, "ground_state": {"method": "r²SCAN+rVV10", "program": "dft", "energy_above_hull_meV_per_atom": 0, "magnetic_order": "none"}, "notes_on_the_results": {"notes": ["The conductivity would be 10% higher without four-phonon scattering, and 2% lower in the relaxation-time approximation.", "Our own correction for the longest sound waves, which phono3py's mesh samples poorly, gives 10% of the conductivity.", "The grains' walls are taken to scatter every phonon. The conductivity in grains includes 0.14 W/(m K) of tunnelling, which was calculated again with the walls' scattering added to the modes' widths. The values by axis within one grain include tunnelling.", "Tunnelling isn't calculated again for the mean values without four-phonon scattering and with one isotope of each element, but is held at 0.14 W/(m K).", "By the fitted force constants, the lowest optical mode at Γ is 14 cm⁻¹, moving the atoms mostly along b, with 47% of its kinetic energy on Cs (24% on Cs1 and 23% on Cs2) and 44% on Sn (23% on Sn2 and 22% on Sn1); and the lowest mode of the waves that double the cell, at q = (1/2, 0, 0), is 9 cm⁻¹, moving the atoms mostly along b, with 47% of its kinetic energy on Cs (24% on Cs1 and 24% on Cs2) and 44% on Sn (22% on Sn2 and 22% on Sn1). Under 40 cm⁻¹ the fit can be off by tens of cm⁻¹, and can hide a weak instability. A mode can be low because its atoms are heavy, so these shares needn't show which atom is held most loosely.", "At 300 K its phonons are strongly damped. Heat then also shifts their frequencies, which is left out, and can change the value by a third or more.", "A separate calculation of its harmonic spectrum, by frozen waves, found no imaginary mode at its own wavevectors."]}, "run_times": {"this_property": ["Drawing of randomly displaced supercells: 3 s on 4 vCPUs (Intel Xeon).", "r²SCAN+rVV10 single point, 8 runs: from 9 s (112 atoms, 1 k-point) to 55 s (140 atoms, 4 k-points) on 16 vCPUs, summing to 3.5 min.", "r²SCAN+rVV10 single point, 41 runs: from 23 s (84 atoms, 2 k-points) to 5.3 min (112 atoms, 2 k-points) on 4 vCPUs, summing to 61 min.", "r²SCAN+rVV10 single point, 5 runs: from 3 s (112 atoms, 2 k-points) to 4 s (140 atoms, 4 k-points) on one H100 GPU, summing to 17 s.", "r²SCAN DFPT permittivity and Born charges with their ground state (28 atoms, 24 k-points, further k-points of its own for the field's response): 57 s on 16 vCPUs (AMD EPYC).", "phono3py and FourPhonon, phonon Boltzmann transport with three-phonon scattering and randomly sampled four-phonon processes, after a fit of force constants to given forces (28 atoms, 189 three-phonon q-points): 6.7 min on 16 vCPUs (AMD EPYC).", "Together these used 7.0 vCPU-hours and 17 s of an H100."]}}